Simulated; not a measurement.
{"formula": "RbLiLaBr5", "space_group": "C2/c", "property": "spin–orbit splittings at the band edges", "method": {"name": "r²SCAN with spin–orbit coupling", "program": "dft", "known_error": "In our tests on 11 semiconductors with no atom heavier than tellurium, r²SCAN's split-off energies were typically 5% under the measured ones (in Carrier and Wei, arXiv:cond-mat/0403409), while its gaps are usually too narrow, and its spin splittings have had only one test against measurement (Sakano et al., arXiv:1205.3005)."}, "notes": ["The bands, and so the gap, were made self-consistent with spin–orbit coupling, with no atom moved.", "The crystal has an inversion, which with time reversal keeps every level twofold, so no band's spins are split.", "The remaining notes are on the crystal's structure and ground state.", "The gap of a halide in r²SCAN+rVV10 is typically 25 to 35% too narrow, by our tests."], "values": {"r²SCAN_gap_without_the_coupling_eV": 4.38, "r²SCAN_gap_with_the_coupling_eV": 4.21, "valence_top_at": "Γ", "conduction_bottom_at": "Γ", "valence_spin_splitting_meV": 0, "valence_spin_splitting_coefficient_α_eV_Å": 0, "conduction_spin_splitting_meV": 0, "conduction_spin_splitting_coefficient_α_eV_Å": 0}, "structure": {"cell": {"a": 9.221, "b": 12.817, "c": 10.484, "beta": 110.55}, "sites": [["Rb", "4e", 0, 0.3652, 0.25], ["Li", "4e", 0, 0.6869, 0.25], ["La", "4a", 0, 0, 0], ["Br", "4e", 0, 0.1019, 0.25], ["Br", "8f", 0.1245, 0.2012, 0.6221], ["Br", "8f", 0.1814, 0.4258, 0.9451]], "relaxed_in": "r²SCAN+rVV10", "starting_structure": "a calculated one from the Alexandria database"}, "ground_state": {"method": "r²SCAN+rVV10", "program": "dft", "energy_above_hull_meV_per_atom": 83, "magnetic_order": "none"}, "notes_on_the_results": {"notes": ["Without the coupling, neither edge is a threefold level that lies clear of the other bands, so no split-off energy is given."]}, "run_times": {"this_property": ["r²SCAN single point (16 atoms, 18 k-points): 12 s on 4 vCPUs (AMD EPYC).", "r²SCAN single point (16 atoms, 84 k-points): 4 s on 16 vCPUs (AMD EPYC).", "r²SCAN single point with band energies, 2 runs (16 atoms, 18 k-points): 6 s (bands at 55 k-points) and 13 s (bands at 29 k-points) on 16 vCPUs (AMD EPYC).", "r²SCAN+SOC single point with band energies (16 atoms, 18 k-points, with a search for the band edges over many further k-points): 12 s on 16 vCPUs (AMD EPYC).", "Together these used 10 vCPU-minutes."]}}